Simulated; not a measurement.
{"formula": "Pd6Au2Ga", "space_group": "P4_2/mnm", "property": "electric field gradients and quadrupole couplings", "method": {"name": "r²SCAN", "program": "our DFT code", "known_error": "These runs use's own PAW data, which differ from the ground state's."}, "notes": ["The gradients are for atoms at rest. Vzz is the tensor's principal value of largest size. A coupling is the size of eQVzz/h, for the isotope's tabulated quadrupole moment Q (Stone, IAEA, INDC(NDS)-0833, 2021). A site's number counts its element's sites in the structure's order.", "Spin–orbit coupling is left out, which can move the gradients at and beside Au. In our tests it moved some heavy elements' by next to nothing, and Bi's in Bi₂Se₃ by over half."], "caution": "Some of these results are doubtful; see the notes after them.", "values": {"sites": {"Pd1": {"Vzz_1e21_V_per_m2": -3.56, "asymmetry": 0.7, "isotope": "105Pd", "quadrupole_coupling_size_MHz": 56.8, "highest_NQR_line_MHz": 15.8}, "Pd2": {"Vzz_1e21_V_per_m2": 3.68, "asymmetry": 0.06, "isotope": "105Pd", "quadrupole_coupling_size_MHz": 58.7, "highest_NQR_line_MHz": 17.6}, "Au": {"Vzz_1e21_V_per_m2": -4.81, "asymmetry": 0.27, "Vzz_axis": "at right angles to c", "isotope": "197Au", "quadrupole_coupling_size_MHz": 63.6, "highest_NQR_line_MHz": 32.2}, "Ga": {"Vzz_1e21_V_per_m2": 4.19, "asymmetry": 0.04, "isotope": "69Ga", "quadrupole_coupling_size_MHz": 17.3, "highest_NQR_line_MHz": 8.66}}}, "structure": {"cell": {"a": 8.21, "c": 4.124}, "sites": [["Pd", "4f", 0.3655, 0.3655, 0], ["Pd", "8i", 0.0228, 0.3299, 0], ["Au", "4g", 0.305, 0.695, 0], ["Ga", "2a", 0, 0, 0]], "relaxed_in": "r²SCAN", "starting_structure": "a calculated one from the Alexandria database"}, "ground_state": {"method": "r²SCAN", "program": "our DFT code", "energy_above_hull_meV_per_atom": 36, "magnetic_order": "none"}, "notes_on_the_results": {"notes": ["By Löwdin's projections in our DFT code, Au's d orbitals hold 9.70 electrons, and dxy + dx²−y² − (dxz + dyz)/2 − dz² is −0.01, with z along the axis of Vzz. These counts move charge from anions to cations, so they compare only between sites with like neighbours, and to about 0.03 electron. A positive imbalance makes Vzz more positive, but uneven p orbitals, which aren't counted, often outweigh it.", "The gradient at Pd1 and Pd2 is what is left of large parts that cancel. In our repeats of gradients over 0.3 × 10²¹ V/m² that passed our other checks, our DFT code's and VASP's sizes differed by over a quarter at 3 of 36 sites of Pd.", "The gradient at Au is less sure than the known error says. Those of linear gold(I) were 11 to 38% too small, and those of square-planar gold(III) up to 1.9 mm/s off, most of all where the measured one is near zero.", "At Pd1, Pd2 and Ga, a coarser mesh of k-points may change the gradient by up to a quarter, or by 0.04 × 10²¹ V/m² where it is small."]}, "run_times": {"this_property": ["Our DFT code, r²SCAN single point with electric field gradients (18 atoms, 640 k-points): 3.5 min on 4 vCPUs (Intel Xeon).", "Our DFT code, r²SCAN single point with electric field gradients on a coarser k-mesh as a check (18 atoms, 350 k-points): 40 s on 4 vCPUs (Intel Xeon).", "Our DFT code, r²SCAN single point (18 atoms, 350 k-points): 25 s on 16 vCPUs (Intel Xeon).", "Together these used 23 vCPU-minutes."]}}